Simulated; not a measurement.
{"formula": "CsNpTeSe", "space_group": "R3m", "property": "orbital make-up of the electronic states", "method": {"name": "r²SCAN+rVV10, with Löwdin's projections of the states", "program": "our DFT code", "known_error": "In our tests on 61 crystals, our DFT code and VASP agreed within 0.05 eV on a centre and 1 point on a share nine times in ten, but another choice of orbitals often changes a share by 10 to 60% of itself, and typically moves a centre by 0.1 eV, or by 0.3 for an early metal's d and 0.7 for a metal's p."}, "notes": ["Our DFT code projects the states on free atoms' orbitals, made orthogonal by Löwdin's method, and our own script averages over energy, so counts and shares are approximate.", "A shell's centre is the mean energy of the middle 80% of its filled states, over all its element's atoms, and its marks are the means around their 10% and 90% points. Its count includes its share of the bonds, so a formally empty shell has one too.", "Energies are from the valence-band top, and states are counted down to −12 eV, or −17 for Cs 5p, Np 6d, Te 5s, Te 5p and Se 4p. A shell may have gaps between its marks, so its centre is a mean and needn't be a level. Weight in a distant band can pull a mark far out, and the centre too.", "In reality the 5f states of Np are much changed by spin–orbit coupling and by correlation, which are left out, so their figures are only a rough guide.", "The shares of the highest filled and the lowest empty state are means over any states that are degenerate with them. Those within 0.3 eV can differ, since a flatter band nearby can outweigh that state.", "The rest of the states lies in shells that aren't named, such as most elements' outer s, or in no orbital, as between the atoms. Most metals' empty p shells aren't projected on, so their neighbours' counts and shares take in part of that weight.", "The empty d shell of Cs isn't projected on, so the other atoms' shares take in part of that weight.", "The d shell of Np is wide enough to take in part of the neighbours' states, so its weight in the filled states can be too high.", "These states are calculated without spin–orbit coupling, which would split Cs 5p, Se 4p and Te 5p.", "The remaining notes are on the crystal's structure and ground state.", "A partly filled 5f shell has several states in r²SCAN, and a calculation can end in one that is up to 0.1 eV per atom above the lowest, with another gap and another ranking of the magnetic orders.", "The ground state's moments on neptunium are the spins alone, without the orbital moments that spin–orbit coupling brings. The real moments on neptunium, and their order, may be quite different, or they may vanish.", "r²SCAN puts the filled 5f levels of neptunium too high and the empty ones too low, so the real gap may be much wider than r²SCAN's.", "With spin–orbit coupling a gap in r²SCAN+rVV10 is usually too narrow, so it needn't be nearer the real one than the gap without.", "r²SCAN+rVV10 can choose the wrong magnetic order, or give one to a crystal that really has none."], "values": {"filled_shells": {"Cs 5p": {"electrons_per_atom": 6.0, "centre_eV": -9.6, "lower_mark_eV": -10.0, "upper_mark_eV": -9.4}, "Np 6d": {"electrons_per_atom": 1.9, "centre_eV": null, "lower_mark_eV": null, "upper_mark_eV": -1.7}, "Np 5f": {"electrons_per_atom": 4.2, "centre_eV": -0.72, "lower_mark_eV": -1.8, "upper_mark_eV": -0.4}, "Te 5s": {"electrons_per_atom": 1.7, "centre_eV": -10.78, "lower_mark_eV": -11.1, "upper_mark_eV": -9.4}, "Te 5p": {"electrons_per_atom": 4.7, "centre_eV": -2.25, "lower_mark_eV": -3.4, "upper_mark_eV": -1.5}, "Se 4p": {"electrons_per_atom": 4.8, "centre_eV": -2.79, "lower_mark_eV": -3.7, "upper_mark_eV": -1.8}}, "shares_within_0.3_eV_of_the_valence_band_top_percent": {"Np 5f": 70, "Te 5p": 15, "Se 4p": 9, "Np 6d": 4, "the rest": 2}, "shares_within_0.3_eV_of_the_conduction_band_bottom_percent": {"Np 5f": 43, "Np 6d": 39, "Te 5p": 3, "Se 4p": 2, "the rest": 12}, "shares_of_the_highest_filled_state_percent": {"Np 5f": 67, "Te 5p": 19, "Se 4p": 11, "Np 6d": 2, "the rest": 1}, "shares_of_the_lowest_empty_state_percent": {"Np 6d": 64, "Np 5f": 8, "Se 4p": 3, "Te 5p": 2, "the rest": 22}}, "structure": {"cell": {"a": 4.458, "c": 26.112}, "sites": [["Cs", "3a", 0, 0, 0], ["Np", "3a", 0, 0, 0.1596], ["Te", "3a", 0, 0, 0.5633], ["Se", "3a", 0, 0, 0.7684]], "relaxed_in": "r²SCAN+rVV10", "starting_structure": "a calculated one from the Alexandria database"}, "ground_state": {"method": "r²SCAN+rVV10", "program": "our DFT code", "energy_above_hull_meV_per_atom": 7, "magnetic_order": "antiferromagnetic"}, "notes_on_the_results": {"notes": ["Part of Np 6d lies far down, among the s bands, which pull its lower mark down to −11.6 eV, and can pull its centre too, which comes out at −3.67 eV, so neither is given as a value.", "The highest energy at which Cs 5p holds most of the states is −9.30 eV, and the next band begins 5.15 eV above that."]}, "run_times": {"this_property": ["Our DFT code, r²SCAN+rVV10 single point with density of states (16 atoms, 147 k-points, 676-point k-mesh for the density of states, spin-polarised): 17 min on 16 vCPUs (AMD EPYC)."]}}